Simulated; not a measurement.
{"formula": "Sn3Ge2Te6", "space_group": "R-3m", "property": "one free layer's structure and bands, and the energy to peel it off the crystal", "method": {"name": "r²SCAN+rVV10", "program": "dft", "known_error": "In our tests its exfoliation energies lay within the wide scatter of measurements for three crystals and 35% under the one measurement for a fourth, and of gapless layers only graphene has been compared, whose work function it put 0.3 eV too low."}, "notes": ["The layer's values leave out spin–orbit coupling.", "The shortest contact between the crystal's layers is Te–Te.", "The layer was relaxed with about 14 Å of vacuum between its images, keeping its symmetry, and wasn't tested for distortions or unstable vibrations. Its cell is converged to about 0.3% by its stress, with any steps made between relaxations in fixed cells.", "The space group and the ground state are the bulk crystal's, as are the sizes of the errors in the later notes, though their warnings about the method hold for the layer too."], "values": {"exfoliation_energy_meV_per_Å2": 23.6, "exfoliation_energy_meV_per_atom": 33, "layer_band_gap_eV": 0.0, "layer_states_at_fermi_level_per_eV_per_atom": 0.51, "layer_work_function_eV": 5.14, "layer_magnetic_order": "none", "layer_thickness_between_outermost_nuclei_Å": 18.44, "layer_strain_when_freed_percent": -0.7, "layer_spacing_in_the_crystal_Å": 21.17, "shortest_contact_between_layers_Å": 3.82}, "structure": {"free_layer": {"layer_group_in_its_standard_setting": "p-3m1", "cell": {"a": 4.211, "b": 4.211, "gamma": 120.0}, "columns": ["element", "x", "y", "height_Å"], "atoms": [["Sn", 0.3333, 0.6667, -3.942], ["Sn", 0.0, 0.0, 0.0], ["Sn", 0.6667, 0.3333, 3.942], ["Ge", 0.6667, 0.3333, -7.811], ["Ge", 0.3333, 0.6667, 7.811], ["Te", 0.3333, 0.6667, -9.222], ["Te", 0.0, 0.0, -5.647], ["Te", 0.6667, 0.3333, -1.867], ["Te", 0.3333, 0.6667, 1.867], ["Te", 0.0, 0.0, 5.647], ["Te", 0.6667, 0.3333, 9.222]], "relaxed_in": "r²SCAN+rVV10"}, "bulk_crystal": {"cell": {"a": 4.24, "c": 63.524}, "sites": [["Sn", "3a", 0, 0, 0], ["Sn", "6c", 0, 0, 0.272], ["Ge", "6c", 0, 0, 0.4549], ["Te", "6c", 0, 0, 0.0881], ["Te", "6c", 0, 0, 0.1898], ["Te", "6c", 0, 0, 0.3624]], "relaxed_in": "r²SCAN+rVV10", "starting_structure": "a calculated one from the Alexandria database"}}, "ground_state": {"method": "r²SCAN+rVV10", "program": "dft", "energy_above_hull_meV_per_atom": 24, "magnetic_order": "none"}, "run_times": {"this_property": ["r²SCAN+rVV10 single point, 7 runs (11 atoms): from 7 s (169 k-points, cell with vacuum) to 57 s (676 k-points) on 16 vCPUs, summing to 2.3 min.", "r²SCAN+rVV10 relaxation in a fixed cell, 3 runs (11 atoms, 169 k-points, cell with vacuum, 5 steps): 7 to 13 s each on 16 vCPUs, summing to 32 s.", "r²SCAN+rVV10 single point with band energies (11 atoms, 169 k-points, bands at 64 k-points, cell with vacuum): 11 s on 16 vCPUs (AMD EPYC).", "Together these used 48 vCPU-minutes."]}}